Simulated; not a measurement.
{"series": "X–H → bare X + H on a nearby anion (X is the site's own atom), at the dangling bond that H129 leaves in a stack of SiO₂ on Si(110), and in stacks of the same bonding, by the channel's share of Ge", "what_changes": "the channel's share of Ge", "about": "These values are gathered from the members' own records, and the series may have further members that aren't given here. A pair of members is compared in the methods that have both. The methods disagree on it if two put it in opposite orders, each by more than any stated margin, and it's otherwise too close to tell if one is within that margin. Signs are counted likewise. A percentage is null where the mean size is within the margin. Agreement between methods doesn't show that they're right.", "quantities": [{"quantity": "the barrier from the start, in eV", "methods_and_checks": ["Plane-wave PAW DFT, with waves that fade out about a cutoff of 510 eV and end at 561, the one k-point (¼, ¼, ¼) and 0.01 eV of Gaussian smearing. A learned potential proposed each route, and r²SCAN and HSE06 each relaxed its ends and its elastic band, unless a member's note says otherwise. The other hybrids are single points on HSE06's path, and the other functionals on r²SCAN's. Each member has its own lowest route, so the partner atoms can differ, as well as what the series changes. A route has a start and an end. Each is this route's own local minimum, with the reactants or the products side by side, and their lowest form can lie well under it. Against 10 measured activation energies of H₂'s reaction with dangling bonds and of the H's loss, with zero-point terms, HSE06 was 0.35 eV off on average (16% of their size). That missed our marks, but beat predicting no change between like cases. The others' mean misses were: HISS 0.36 eV (17%), r²SCAN 0.39 eV (18%). At the Si and Ge of a channel, its barriers counted from H₂ in the gas were on average 0.33 eV too low (21%), and its energies to free an H atom 0.48 eV too high (18%). Some of the measured barriers count from H₂ dissolved in the oxide, which could move that first error by 0.1 eV (6%) either way. Those are all in Si, SiGe, SiC or SiO₂, and no other material's, passivant's or step's energy was checked."], "members": [{"member": "0%: a dangling bond on O, backed by one Si, with Si", "HSE06": 2.57, "HISS": 2.73, "r²SCAN": 2.54, "RPBE": 2.38}, {"member": "25%: a dangling bond on O, backed by one Si, with Si₀.₇₅Ge₀.₂₅", "HSE06": 2.56, "HISS": 2.72, "r²SCAN": 2.53, "RPBE": 2.37}], "agreement": {"margin": 0.05, "all methods": {"on_each_member's_sign": {"agree": 2, "disagree": 0}, "on_each_pair's_order": {"agree": 0, "disagree": 0, "too_close_to_tell": 1}}, "HISS against HSE06": {"on_each_member's_sign": {"agree": 2, "disagree": 0}, "on_each_pair's_order": {"agree": 0, "disagree": 0, "too_close_to_tell": 1}, "mean_difference": 0.16, "mean_absolute_difference_as_percent_of_the_mean_size": 6.2, "mean_absolute_difference_in_changes_between_members_as_percent_of_their_mean_size": null}, "r²SCAN against HSE06": {"on_each_member's_sign": {"agree": 2, "disagree": 0}, "on_each_pair's_order": {"agree": 0, "disagree": 0, "too_close_to_tell": 1}, "mean_difference": -0.03, "mean_absolute_difference_as_percent_of_the_mean_size": 1.2, "mean_absolute_difference_in_changes_between_members_as_percent_of_their_mean_size": null}, "RPBE against HSE06": {"on_each_member's_sign": {"agree": 2, "disagree": 0}, "on_each_pair's_order": {"agree": 0, "disagree": 0, "too_close_to_tell": 1}, "mean_difference": -0.19, "mean_absolute_difference_as_percent_of_the_mean_size": 7.4, "mean_absolute_difference_in_changes_between_members_as_percent_of_their_mean_size": null}}}, {"quantity": "the reverse barrier, in eV", "methods_and_checks": ["Plane-wave PAW DFT, with waves that fade out about a cutoff of 510 eV and end at 561, the one k-point (¼, ¼, ¼) and 0.01 eV of Gaussian smearing. A learned potential proposed each route, and r²SCAN and HSE06 each relaxed its ends and its elastic band, unless a member's note says otherwise. The other hybrids are single points on HSE06's path, and the other functionals on r²SCAN's. Each member has its own lowest route, so the partner atoms can differ, as well as what the series changes. A route has a start and an end. Each is this route's own local minimum, with the reactants or the products side by side, and their lowest form can lie well under it. Against 10 measured activation energies of H₂'s reaction with dangling bonds and of the H's loss, with zero-point terms, HSE06 was 0.35 eV off on average (16% of their size). That missed our marks, but beat predicting no change between like cases. The others' mean misses were: HISS 0.36 eV (17%), r²SCAN 0.39 eV (18%). At the Si and Ge of a channel, its barriers counted from H₂ in the gas were on average 0.33 eV too low (21%), and its energies to free an H atom 0.48 eV too high (18%). Some of the measured barriers count from H₂ dissolved in the oxide, which could move that first error by 0.1 eV (6%) either way. Those are all in Si, SiGe, SiC or SiO₂, and no other material's, passivant's or step's energy was checked."], "members": [{"member": "0%: a dangling bond on O, backed by one Si, with Si", "HSE06": 0.11, "HISS": 0.14, "r²SCAN": 0.12, "RPBE": 0.16}, {"member": "25%: a dangling bond on O, backed by one Si, with Si₀.₇₅Ge₀.₂₅", "HSE06": 0.11, "HISS": 0.14, "r²SCAN": 0.13, "RPBE": 0.16}], "agreement": {"margin": 0.05, "all methods": {"on_each_member's_sign": {"agree": 2, "disagree": 0}, "on_each_pair's_order": {"agree": 0, "disagree": 0, "too_close_to_tell": 1}}, "HISS against HSE06": {"on_each_member's_sign": {"agree": 2, "disagree": 0}, "on_each_pair's_order": {"agree": 0, "disagree": 0, "too_close_to_tell": 1}, "mean_difference": 0.03, "mean_absolute_difference_as_percent_of_the_mean_size": 27.3, "mean_absolute_difference_in_changes_between_members_as_percent_of_their_mean_size": null}, "r²SCAN against HSE06": {"on_each_member's_sign": {"agree": 2, "disagree": 0}, "on_each_pair's_order": {"agree": 0, "disagree": 0, "too_close_to_tell": 1}, "mean_difference": 0.015, "mean_absolute_difference_as_percent_of_the_mean_size": 13.6, "mean_absolute_difference_in_changes_between_members_as_percent_of_their_mean_size": null}, "RPBE against HSE06": {"on_each_member's_sign": {"agree": 2, "disagree": 0}, "on_each_pair's_order": {"agree": 0, "disagree": 0, "too_close_to_tell": 1}, "mean_difference": 0.05, "mean_absolute_difference_as_percent_of_the_mean_size": 45.5, "mean_absolute_difference_in_changes_between_members_as_percent_of_their_mean_size": null}}}, {"quantity": "the reaction energy, in eV", "methods_and_checks": ["Plane-wave PAW DFT, with waves that fade out about a cutoff of 510 eV and end at 561, the one k-point (¼, ¼, ¼) and 0.01 eV of Gaussian smearing. A learned potential proposed each route, and r²SCAN and HSE06 each relaxed its ends and its elastic band, unless a member's note says otherwise. The other hybrids are single points on HSE06's path, and the other functionals on r²SCAN's. Each member has its own lowest route, so the partner atoms can differ, as well as what the series changes. A route has a start and an end. Each is this route's own local minimum, with the reactants or the products side by side, and their lowest form can lie well under it. Against 10 measured activation energies of H₂'s reaction with dangling bonds and of the H's loss, with zero-point terms, HSE06 was 0.35 eV off on average (16% of their size). That missed our marks, but beat predicting no change between like cases. The others' mean misses were: HISS 0.36 eV (17%), r²SCAN 0.39 eV (18%). At the Si and Ge of a channel, its barriers counted from H₂ in the gas were on average 0.33 eV too low (21%), and its energies to free an H atom 0.48 eV too high (18%). Some of the measured barriers count from H₂ dissolved in the oxide, which could move that first error by 0.1 eV (6%) either way. Those are all in Si, SiGe, SiC or SiO₂, and no other material's, passivant's or step's energy was checked."], "members": [{"member": "0%: a dangling bond on O, backed by one Si, with Si", "HSE06": 2.46, "HISS": 2.59, "r²SCAN": 2.41, "RPBE": 2.22}, {"member": "25%: a dangling bond on O, backed by one Si, with Si₀.₇₅Ge₀.₂₅", "HSE06": 2.45, "HISS": 2.58, "r²SCAN": 2.4, "RPBE": 2.21}], "agreement": {"margin": 0.05, "all methods": {"on_each_member's_sign": {"agree": 2, "disagree": 0}, "on_each_pair's_order": {"agree": 0, "disagree": 0, "too_close_to_tell": 1}}, "HISS against HSE06": {"on_each_member's_sign": {"agree": 2, "disagree": 0}, "on_each_pair's_order": {"agree": 0, "disagree": 0, "too_close_to_tell": 1}, "mean_difference": 0.13, "mean_absolute_difference_as_percent_of_the_mean_size": 5.3, "mean_absolute_difference_in_changes_between_members_as_percent_of_their_mean_size": null}, "r²SCAN against HSE06": {"on_each_member's_sign": {"agree": 2, "disagree": 0}, "on_each_pair's_order": {"agree": 0, "disagree": 0, "too_close_to_tell": 1}, "mean_difference": -0.05, "mean_absolute_difference_as_percent_of_the_mean_size": 2.0, "mean_absolute_difference_in_changes_between_members_as_percent_of_their_mean_size": null}, "RPBE against HSE06": {"on_each_member's_sign": {"agree": 2, "disagree": 0}, "on_each_pair's_order": {"agree": 0, "disagree": 0, "too_close_to_tell": 1}, "mean_difference": -0.24, "mean_absolute_difference_as_percent_of_the_mean_size": 9.8, "mean_absolute_difference_in_changes_between_members_as_percent_of_their_mean_size": null}}}, {"quantity": "the top's height over the separated reactants, with the site neutral, any molecule in the gas and any carrier at the band edge of the material that each member names, in eV", "methods_and_checks": ["Plane-wave PAW DFT, with waves that fade out about a cutoff of 510 eV and end at 561, the one k-point (¼, ¼, ¼) and 0.01 eV of Gaussian smearing. A learned potential proposed each route, and r²SCAN and HSE06 each relaxed its ends and its elastic band, unless a member's note says otherwise. The other hybrids are single points on HSE06's path, and the other functionals on r²SCAN's. Each member has its own lowest route, so the partner atoms can differ, as well as what the series changes. A route has a start and an end. Each is this route's own local minimum, with the reactants or the products side by side, and their lowest form can lie well under it. Against 10 measured activation energies of H₂'s reaction with dangling bonds and of the H's loss, with zero-point terms, HSE06 was 0.35 eV off on average (16% of their size). That missed our marks, but beat predicting no change between like cases. The others' mean misses were: HISS 0.36 eV (17%), r²SCAN 0.39 eV (18%). At the Si and Ge of a channel, its barriers counted from H₂ in the gas were on average 0.33 eV too low (21%), and its energies to free an H atom 0.48 eV too high (18%). Some of the measured barriers count from H₂ dissolved in the oxide, which could move that first error by 0.1 eV (6%) either way. Those are all in Si, SiGe, SiC or SiO₂, and no other material's, passivant's or step's energy was checked."], "members": [{"member": "0%: a dangling bond on O, backed by one Si, with Si", "HSE06": 2.57, "HISS": 2.73, "r²SCAN": 2.54, "RPBE": 2.38}, {"member": "25%: a dangling bond on O, backed by one Si, with Si₀.₇₅Ge₀.₂₅", "HSE06": 2.56, "HISS": 2.72, "r²SCAN": 2.53, "RPBE": 2.37}], "agreement": {"margin": 0.05, "all methods": {"on_each_member's_sign": {"agree": 2, "disagree": 0}, "on_each_pair's_order": {"agree": 0, "disagree": 0, "too_close_to_tell": 1}}, "HISS against HSE06": {"on_each_member's_sign": {"agree": 2, "disagree": 0}, "on_each_pair's_order": {"agree": 0, "disagree": 0, "too_close_to_tell": 1}, "mean_difference": 0.16, "mean_absolute_difference_as_percent_of_the_mean_size": 6.2, "mean_absolute_difference_in_changes_between_members_as_percent_of_their_mean_size": null}, "r²SCAN against HSE06": {"on_each_member's_sign": {"agree": 2, "disagree": 0}, "on_each_pair's_order": {"agree": 0, "disagree": 0, "too_close_to_tell": 1}, "mean_difference": -0.03, "mean_absolute_difference_as_percent_of_the_mean_size": 1.2, "mean_absolute_difference_in_changes_between_members_as_percent_of_their_mean_size": null}, "RPBE against HSE06": {"on_each_member's_sign": {"agree": 2, "disagree": 0}, "on_each_pair's_order": {"agree": 0, "disagree": 0, "too_close_to_tell": 1}, "mean_difference": -0.19, "mean_absolute_difference_as_percent_of_the_mean_size": 7.4, "mean_absolute_difference_in_changes_between_members_as_percent_of_their_mean_size": null}}}]}